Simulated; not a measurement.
{"formula": "NdPO4", "space_group": "P2_1/c", "property": "infrared spectrum", "method": {"name": "r²SCAN, from the harmonic vibrations at Γ and the Born charges", "program": "our DFT code", "known_error": "In our tests of r²SCAN on 200 measured infrared and Raman lines of 41 crystals, half of the frequencies were within 1.6% and nine in ten within 7%, soft ones worst, but no intensity was compared with a measurement; none of those tests used our PAW files with 4f in the core."}, "notes": ["By symmetry, the optical modes are 18Ag + 18Bg, seen in Raman spectra alone; and 17Au + 16Bu, seen in infrared spectra alone.", "Only a few kinds of bond are examined in naming a mode's motion, so it may also stretch others.", "The lines are at their harmonic, transverse frequencies. Stability away from Γ wasn't calculated. Intensities are areas, averaged over directions and for a mole of the formula as it's written. A relative one has the largest as 100, and is null where symmetry forbids the line. Brackets give the direction of the field that is absorbed. Only the main shares of the kinetic energy are given.", "The remaining notes are on the crystal's structure and ground state.", "Nd is calculated as trivalent, with its 4f electrons held in the core, so their moment and levels are left out. Its PAW file is pslibrary's, regenerated with an added f projector that was set by agreement with VASP.", "The gap in r²SCAN is usually too narrow, but the 4f levels that are left out, above all Pr's and Tb's, can really lie inside a wide gap, and make the real one narrower still."], "caution": "Some of these results are doubtful; see the notes after them.", "structure": {"cell": {"a": 6.413, "b": 6.984, "c": 8.152, "beta": 126.19}, "sites": [["Nd", "4e", 0.183, 0.1575, 0.2822], ["P", "4e", 0.3097, 0.6622, 0.1969], ["O", "4e", 0.1179, 0.6674, 0.6185], ["O", "4e", 0.1913, 0.5051, 0.2506], ["O", "4e", 0.3359, 0.6044, 0.0275], ["O", "4e", 0.4132, 0.2122, 0.1248]], "relaxed_in": "r²SCAN", "starting_structure": "a measured one from the Crystallography Open Database"}, "values": {"infrared_active_lines": 33, "strongest_line_cm-1": 1027, "its_intensity_km_per_mol": 868, "total_intensity_km_per_mol": 4561, "highest_polar_longitudinal_frequency_cm-1": 1176, "lines": [{"frequency_cm-1": 88, "symmetry": "Bg", "relative_intensity": null, "raman_active": true, "kinetic_energy": "Nd 73%, O 23%"}, {"frequency_cm-1": 90, "symmetry": "Ag", "relative_intensity": null, "raman_active": true, "kinetic_energy": "Nd 83%"}, {"frequency_cm-1": 93, "symmetry": "Au (∥ b)", "relative_intensity": 0, "raman_active": false, "kinetic_energy": "Nd 83%"}, {"frequency_cm-1": 106, "symmetry": "Ag", "relative_intensity": null, "raman_active": true, "kinetic_energy": "Nd 77%, O 15%"}, {"frequency_cm-1": 118, "symmetry": "Bu (⊥ b)", "relative_intensity": 4, "raman_active": false, "kinetic_energy": "Nd 73%, O 20%"}, {"frequency_cm-1": 126, "symmetry": "Ag", "relative_intensity": null, "raman_active": true, "kinetic_energy": "Nd 93%"}, {"frequency_cm-1": 128, "symmetry": "Au (∥ b)", "relative_intensity": 0, "raman_active": false, "kinetic_energy": "Nd 91%"}, {"frequency_cm-1": 133, "symmetry": "Bg", "relative_intensity": null, "raman_active": true, "kinetic_energy": "Nd 49%, O 46%"}, {"frequency_cm-1": 144, "symmetry": "Bg", "relative_intensity": null, "raman_active": true, "kinetic_energy": "Nd 89%"}, {"frequency_cm-1": 153, "symmetry": "Bg", "relative_intensity": null, "raman_active": true, "kinetic_energy": "Nd 48%, O 45%"}, {"frequency_cm-1": 162, "symmetry": "Bu (⊥ b)", "relative_intensity": 13, "raman_active": false, "kinetic_energy": "O 71%, Nd 20%"}, {"frequency_cm-1": 163, "symmetry": "Ag", "relative_intensity": null, "raman_active": true, "kinetic_energy": "O 86%", "motion": "turns PO₄ groups"}, {"frequency_cm-1": 166, "symmetry": "Au (∥ b)", "relative_intensity": 4, "raman_active": false, "kinetic_energy": "O 73%"}, {"frequency_cm-1": 179, "symmetry": "Ag", "relative_intensity": null, "raman_active": true, "kinetic_energy": "O 62%, P 22%, Nd 16%", "motion": "shifts PO₄ groups"}, {"frequency_cm-1": 184, "symmetry": "Bu (⊥ b)", "relative_intensity": 18, "raman_active": false, "kinetic_energy": "O 68%, Nd 23%"}, {"frequency_cm-1": 185, "symmetry": "Bg", "relative_intensity": null, "raman_active": true, "kinetic_energy": "O 87%", "motion": "turns PO₄ groups"}, {"frequency_cm-1": 194, "symmetry": "Ag", "relative_intensity": null, "raman_active": true, "kinetic_energy": "O 66%, P 22%", "motion": "shifts PO₄ groups"}, {"frequency_cm-1": 196, "symmetry": "Au (∥ b)", "relative_intensity": 9, "raman_active": false, "kinetic_energy": "O 66%, P 18%, Nd 16%", "motion": "shifts PO₄ groups"}, {"frequency_cm-1": 206, "symmetry": "Bu (⊥ b)", "relative_intensity": 30, "raman_active": false, "kinetic_energy": "O 53%, Nd 41%", "motion": "stretches Nd–O"}, {"frequency_cm-1": 211, "symmetry": "Au (∥ b)", "relative_intensity": 16, "raman_active": false, "kinetic_energy": "O 67%, Nd 18%, P 15%", "motion": "shifts PO₄ groups"}, {"frequency_cm-1": 221, "symmetry": "Bu (⊥ b)", "relative_intensity": 3, "raman_active": false, "kinetic_energy": "O 63%, P 27%", "motion": "shifts PO₄ groups"}, {"frequency_cm-1": 229, "symmetry": "Bg", "relative_intensity": null, "raman_active": true, "kinetic_energy": "O 65%, P 26%", "motion": "shifts PO₄ groups"}, {"frequency_cm-1": 230, "symmetry": "Ag", "relative_intensity": null, "raman_active": true, "kinetic_energy": "O 82%, P 17%", "motion": "stretches Nd–O"}, {"frequency_cm-1": 238, "symmetry": "Bg", "relative_intensity": null, "raman_active": true, "kinetic_energy": "O 71%, P 20%", "motion": "shifts PO₄ groups"}, {"frequency_cm-1": 245, "symmetry": "Au (∥ b)", "relative_intensity": 0, "raman_active": false, "kinetic_energy": "O 86%", "motion": "turns PO₄ groups"}, {"frequency_cm-1": 253, "symmetry": "Bu (⊥ b)", "relative_intensity": 10, "raman_active": false, "kinetic_energy": "O 86%", "motion": "turns PO₄ groups"}, {"frequency_cm-1": 262, "symmetry": "Au (∥ b)", "relative_intensity": 3, "raman_active": false, "kinetic_energy": "O 87%", "motion": "turns PO₄ groups"}, {"frequency_cm-1": 264, "symmetry": "Bg", "relative_intensity": null, "raman_active": true, "kinetic_energy": "O 74%, P 22%", "motion": "shifts PO₄ groups"}, {"frequency_cm-1": 267, "symmetry": "Ag", "relative_intensity": null, "raman_active": true, "kinetic_energy": "O 80%", "motion": "turns PO₄ groups"}, {"frequency_cm-1": 286, "symmetry": "Bg", "relative_intensity": null, "raman_active": true, "kinetic_energy": "O 76%, P 18%", "motion": "stretches Nd–O"}, {"frequency_cm-1": 294, "symmetry": "Ag", "relative_intensity": null, "raman_active": true, "kinetic_energy": "O 96%", "motion": "turns PO₄ groups"}, {"frequency_cm-1": 294, "symmetry": "Au (∥ b)", "relative_intensity": 0, "raman_active": false, "kinetic_energy": "O 83%", "motion": "turns PO₄ groups"}, {"frequency_cm-1": 303, "symmetry": "Bu (⊥ b)", "relative_intensity": 5, "raman_active": false, "kinetic_energy": "O 92%", "motion": "turns PO₄ groups"}, {"frequency_cm-1": 388, "symmetry": "Bu (⊥ b)", "relative_intensity": 0, "raman_active": false, "kinetic_energy": "O 98%", "motion": "bends PO₄ groups"}, {"frequency_cm-1": 394, "symmetry": "Bg", "relative_intensity": null, "raman_active": true, "kinetic_energy": "O 99%", "motion": "bends PO₄ groups"}, {"frequency_cm-1": 402, "symmetry": "Au (∥ b)", "relative_intensity": 0, "raman_active": false, "kinetic_energy": "O 95%", "motion": "bends PO₄ groups"}, {"frequency_cm-1": 414, "symmetry": "Ag", "relative_intensity": null, "raman_active": true, "kinetic_energy": "O 99%", "motion": "bends PO₄ groups"}, {"frequency_cm-1": 471, "symmetry": "Ag", "relative_intensity": null, "raman_active": true, "kinetic_energy": "O 97%", "motion": "bends PO₄ groups"}, {"frequency_cm-1": 489, "symmetry": "Au (∥ b)", "relative_intensity": 1, "raman_active": false, "kinetic_energy": "O 91%", "motion": "bends PO₄ groups"}, {"frequency_cm-1": 499, "symmetry": "Bu (⊥ b)", "relative_intensity": 0, "raman_active": false, "kinetic_energy": "O 96%", "motion": "bends PO₄ groups"}, {"frequency_cm-1": 514, "symmetry": "Bg", "relative_intensity": null, "raman_active": true, "kinetic_energy": "O 97%", "motion": "bends PO₄ groups"}, {"frequency_cm-1": 528, "symmetry": "Au (∥ b)", "relative_intensity": 15, "raman_active": false, "kinetic_energy": "O 81%, P 19%", "motion": "bends PO₄ groups"}, {"frequency_cm-1": 531, "symmetry": "Ag", "relative_intensity": null, "raman_active": true, "kinetic_energy": "O 75%, P 25%", "motion": "bends PO₄ groups"}, {"frequency_cm-1": 551, "symmetry": "Bu (⊥ b)", "relative_intensity": 21, "raman_active": false, "kinetic_energy": "O 73%, P 27%", "motion": "bends PO₄ groups"}, {"frequency_cm-1": 556, "symmetry": "Bg", "relative_intensity": null, "raman_active": true, "kinetic_energy": "O 81%, P 18%", "motion": "bends PO₄ groups"}, {"frequency_cm-1": 559, "symmetry": "Au (∥ b)", "relative_intensity": 0, "raman_active": false, "kinetic_energy": "O 79%, P 20%", "motion": "bends PO₄ groups"}, {"frequency_cm-1": 567, "symmetry": "Ag", "relative_intensity": null, "raman_active": true, "kinetic_energy": "O 75%, P 25%", "motion": "bends PO₄ groups"}, {"frequency_cm-1": 570, "symmetry": "Bu (⊥ b)", "relative_intensity": 1, "raman_active": false, "kinetic_energy": "O 81%, P 18%", "motion": "bends PO₄ groups"}, {"frequency_cm-1": 586, "symmetry": "Bg", "relative_intensity": null, "raman_active": true, "kinetic_energy": "O 78%, P 21%", "motion": "bends PO₄ groups"}, {"frequency_cm-1": 612, "symmetry": "Bu (⊥ b)", "relative_intensity": 33, "raman_active": false, "kinetic_energy": "O 69%, P 30%", "motion": "bends PO₄ groups"}, {"frequency_cm-1": 621, "symmetry": "Ag", "relative_intensity": null, "raman_active": true, "kinetic_energy": "O 72%, P 27%", "motion": "bends PO₄ groups"}, {"frequency_cm-1": 623, "symmetry": "Bg", "relative_intensity": null, "raman_active": true, "kinetic_energy": "O 75%, P 24%", "motion": "bends PO₄ groups"}, {"frequency_cm-1": 631, "symmetry": "Au (∥ b)", "relative_intensity": 0, "raman_active": false, "kinetic_energy": "O 73%, P 26%", "motion": "bends PO₄ groups"}, {"frequency_cm-1": 954, "symmetry": "Au (∥ b)", "relative_intensity": 25, "raman_active": false, "kinetic_energy": "O 87%", "motion": "stretches P–O"}, {"frequency_cm-1": 957, "symmetry": "Bu (⊥ b)", "relative_intensity": 8, "raman_active": false, "kinetic_energy": "O 91%", "motion": "stretches P–O"}, {"frequency_cm-1": 964, "symmetry": "Bg", "relative_intensity": null, "raman_active": true, "kinetic_energy": "O 98%", "motion": "stretches P–O symmetrically"}, {"frequency_cm-1": 973, "symmetry": "Ag", "relative_intensity": null, "raman_active": true, "kinetic_energy": "O 95%", "motion": "stretches P–O"}, {"frequency_cm-1": 991, "symmetry": "Au (∥ b)", "relative_intensity": 85, "raman_active": false, "kinetic_energy": "O 70%, P 30%", "motion": "stretches P–O antisymmetrically"}, {"frequency_cm-1": 996, "symmetry": "Ag", "relative_intensity": null, "raman_active": true, "kinetic_energy": "O 63%, P 37%", "motion": "stretches P–O antisymmetrically"}, {"frequency_cm-1": 998, "symmetry": "Bu (⊥ b)", "relative_intensity": 19, "raman_active": false, "kinetic_energy": "O 66%, P 34%", "motion": "stretches P–O antisymmetrically"}, {"frequency_cm-1": 1026, "symmetry": "Ag", "relative_intensity": null, "raman_active": true, "kinetic_energy": "O 62%, P 38%", "motion": "stretches P–O antisymmetrically"}, {"frequency_cm-1": 1027, "symmetry": "Bu (⊥ b)", "relative_intensity": 100, "raman_active": false, "kinetic_energy": "O 60%, P 40%", "motion": "stretches P–O antisymmetrically"}, {"frequency_cm-1": 1032, "symmetry": "Bg", "relative_intensity": null, "raman_active": true, "kinetic_energy": "O 58%, P 42%", "motion": "stretches P–O antisymmetrically"}, {"frequency_cm-1": 1037, "symmetry": "Au (∥ b)", "relative_intensity": 0, "raman_active": false, "kinetic_energy": "O 58%, P 42%", "motion": "stretches P–O antisymmetrically"}, {"frequency_cm-1": 1064, "symmetry": "Ag", "relative_intensity": null, "raman_active": true, "kinetic_energy": "O 58%, P 42%", "motion": "stretches P–O antisymmetrically"}, {"frequency_cm-1": 1074, "symmetry": "Bg", "relative_intensity": null, "raman_active": true, "kinetic_energy": "O 58%, P 42%", "motion": "stretches P–O antisymmetrically"}, {"frequency_cm-1": 1082, "symmetry": "Bg", "relative_intensity": null, "raman_active": true, "kinetic_energy": "O 58%, P 42%", "motion": "stretches P–O antisymmetrically"}, {"frequency_cm-1": 1084, "symmetry": "Bu (⊥ b)", "relative_intensity": 94, "raman_active": false, "kinetic_energy": "O 58%, P 42%", "motion": "stretches P–O antisymmetrically"}, {"frequency_cm-1": 1098, "symmetry": "Au (∥ b)", "relative_intensity": 4, "raman_active": false, "kinetic_energy": "O 58%, P 42%", "motion": "stretches P–O antisymmetrically"}]}, "ground_state": {"method": "r²SCAN", "program": "our DFT code", "energy_above_hull_meV_per_atom": 0, "magnetic_order_without_4f_moments": "none"}, "notes_on_the_results": {"notes": ["The second strongest line, at 1084 cm⁻¹, is 94% as strong as the strongest, so a small error could make them change places.", "The Born charges, as means over directions and each element's atoms, are 4.10 for Nd, 3.59 for P and −1.92 for O. A line's dipole needn't follow from the mean Born charges, since their principal values run from −2.83 to −1.05 for O.", "The remaining notes are on the crystal's structure and ground state.", "Only estimates put some other structures of this formula higher, so one may still be lower. They rest partly on a stored DFT result in VASP's r²SCAN+D3, shifted by a fit to the scale of our DFT code's r²SCAN, and partly on a structure that a learned potential relaxed, and DFT didn't."]}, "run_times": {"this_property": ["Our DFT code, r²SCAN DFPT Γ-point phonons, permittivity and Born charges with their ground state (24 atoms, 36 k-points): 6.7 min on 16 vCPUs (AMD EPYC)."]}}